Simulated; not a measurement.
{"formula": "Tl3CoBr6", "space_group": "Cmc2_1", "property": "electric field gradients and quadrupole couplings", "method": {"name": "r²SCAN+U+rVV10 (U = 2.3 eV on Co)", "program": "dft", "known_error": "In our tests on 74 crystals, none a known magnet or with a U, 83 quadrupole couplings lay typically 10% from the measured ones, but small ones can be far off, and in four salts with nearly degenerate d orbitals Fe's Mössbauer splittings were mostly 1.6 to 3 times too large."}, "notes": ["The gradients are for atoms at rest. Vzz is the tensor's principal value of largest size. A coupling is the size of eQVzz/h, for the isotope's tabulated quadrupole moment Q (Stone, IAEA, INDC(NDS)-0833, 2021). A site's number counts its element's sites in the structure's order.", "Spin–orbit coupling is left out, which can move the gradients at and beside Tl. In our tests it moved some heavy elements' by next to nothing, and Bi's in Bi₂Se₃ by over half.", "We haven't compared a gradient at Tl1 and Tl2 with measurement, so the known error doesn't cover it.", "The gradients are those of the magnetic state, whose order, uneven filling of the orbitals or slight distortion can give a site a gradient or an asymmetry that the structure's symmetry forbids. Where it makes a site's atoms differ, the largest is given. An NQR line leaves out the hyperfine field of that order, which would split it.", "The remaining notes are on the crystal's structure and ground state.", "r²SCAN+U+rVV10 can choose the wrong magnetic order, or give one to a crystal that really has none."], "caution": "Some of these results are doubtful; see the notes after them.", "values": {"sites": {"Tl1": {"Vzz_1e21_V_per_m2": 2.52, "asymmetry": 0.52}, "Tl2": {"Vzz_1e21_V_per_m2": 9.68, "asymmetry": 0.49}, "Co": {"Vzz_1e21_V_per_m2": 1.33, "asymmetry": 0.16, "isotope": "59Co", "quadrupole_coupling_size_MHz": 13.5, "highest_NQR_line_MHz": 2.89}, "Br1": {"Vzz_1e21_V_per_m2": 20.7, "asymmetry": 0.14, "Vzz_axis": "along c (towards a neighbouring Co)", "isotope": "79Br", "quadrupole_coupling_size_MHz": 154, "highest_NQR_line_MHz": 77.4}, "Br2": {"Vzz_1e21_V_per_m2": 10.9, "asymmetry": 1.0, "isotope": "79Br", "quadrupole_coupling_size_MHz": 81.7, "highest_NQR_line_MHz": 47.1}, "Br3": {"Vzz_1e21_V_per_m2": -16.4, "asymmetry": 0.62, "Vzz_axis": "at 89° to its shortest bond (to Co)", "isotope": "79Br", "quadrupole_coupling_size_MHz": 123, "highest_NQR_line_MHz": 65.1}, "Br4": {"Vzz_1e21_V_per_m2": -11.7, "asymmetry": 0.3, "Vzz_axis": "at 87° to its shortest bond (to Tl)", "isotope": "79Br", "quadrupole_coupling_size_MHz": 87.1, "highest_NQR_line_MHz": 44.2}}}, "structure": {"cell": {"a": 11.558, "b": 15.387, "c": 7.571}, "sites": [["Tl", "4a", 0, 0.1243, 0], ["Tl", "8b", 0.1891, 0.4012, 0.0305], ["Co", "4a", 0, 0.3134, 0.597], ["Br", "4a", 0, 0.2959, 0.2825], ["Br", "4a", 0, 0.4609, 0.7097], ["Br", "8b", 0.1732, 0.2517, 0.7225], ["Br", "8b", 0.1583, 0.0093, 0.2709]], "relaxed_in": "r²SCAN+U+rVV10 (U = 2.3 eV on Co)", "starting_structure": "a calculated one from the Alexandria database"}, "ground_state": {"method": "r²SCAN+U+rVV10", "program": "dft", "energy_above_hull_meV_per_atom": 99, "magnetic_order": "ferromagnetic", "kind_of_order_is_decided_in_this_method": false}, "notes_on_the_results": {"notes": ["By Löwdin's projections, Br1's p orbital along the axis of Vzz holds 1.72 electrons, and the two across it 1.86 each on average; Br3's p orbital along the axis of Vzz holds 1.89 electrons, and the two across it 1.76 each on average; Br4's p orbital along the axis of Vzz holds 1.83 electrons, and the two across it 1.73 each on average. These counts move charge from anions to cations, so they compare only between sites with like neighbours, and to about 0.03 electron. In our tests an imbalance of under 0.2 electron followed the gradient poorly.", "At Tl1, Tl2 and Co, a coarser mesh of k-points may change the gradient by up to a quarter, or by 0.04 × 10²¹ V/m² where it is small.", "Where the asymmetry is near 1, Vzz's sign and axis say little.", "The remaining notes are on the crystal's structure and ground state.", "The crystal's relaxation moved far from the starting structure.", "The magnetic order is undecided, since the lowest states are too close to rank with confidence.", "The electrons with a U may settle in several states, and this is the lowest that a search found in this cell.", "The crystal comes out as a metal with its U, which suits insulators: a U favours moments, and an order of charges or orbitals that would open a gap can be missed."]}, "run_times": {"this_property": ["r²SCAN+U+rVV10 single point with electric field gradients, 2 runs (20 atoms, spin-polarised): 4.0 min (175 k-points) and 6.3 min (288 k-points) on 16 vCPUs (Intel Xeon).", "r²SCAN+U+rVV10 single point (20 atoms, 252 k-points, spin-polarised): 7.5 min on 16 vCPUs (Intel Xeon).", "Together these used 4.7 vCPU-hours."]}}